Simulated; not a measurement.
{"formula": "HfTi2Ga4", "space_group": "I4/mmm", "property": "optical response and colour of a metal", "method": {"name": "r²SCAN", "program": "dft", "known_error": "In our tests on 21 metals, its reflectance near 633 nm missed the measured one by 4 percentage points in the median, but by 19 to 28 in copper, TiN and AuAl₂, and in an earlier test by 38 in VN."}, "notes": ["The spectrum is that of independent particles, without local fields or spin–orbit coupling. The free electrons' damping isn't calculated, but taken as 0.1 eV. The transitions between bands are smeared by 0.1 eV, and their lifetimes, which would smooth peaks and dips, are left out.", "A reflectance is a flat surface's at normal incidence, and the colour is that of its mirror reflection in daylight. They and ε are means over polarisations. The film is free-standing and has that mean ε, and the sunlight is AM1.5G. The sphere is far smaller than the wavelength, and a value for a range is a mean over photon energy. The dip is the lowest clear local minimum from 390 to 750 nm, and its place is only rough.", "The lowest plasmon is taken as the first energy at which ε₁ rises through zero with an ε₂ under 2, or under 5 if that zero is sharp. The strongest peak of energy loss can lie far higher. Over 8 eV ε₁ often grazes zero, so the plasmon can be many eV wide, and another zero could have counted. Its energy hasn't been tested against measurement."], "values": {"unscreened_plasma_energy_of_free_electrons_eV": 3.98, "least_unscreened_plasma_energy_over_polarisations_eV": 3.34, "polarisation_of_plasmon_and_onset": "along c", "lowest_plasmon_eV": 16.46, "interband_onset_eV": null, "reflectance_percent": {"450 nm": 47, "550 nm": 44, "633 nm": 50, "650 nm": 50}, "permittivity_at_633_nm": {"ε1": 5.4, "ε2": 21}, "dip_in_reflectance": {"wavelength_nm": 550, "reflectance_percent": 44}, "interband_ε2": {"0.5 eV": 45, "0.75 eV": 21, "1 eV": 19, "1.25 eV": 18, "1.5 eV": 20, "2 eV": 20, "3 eV": 14, "5 eV": 13}, "colour_CIELAB": {"L*": 75, "a*": 2, "b*": 0, "C*": 2}, "sunlight_absorbed_by_an_opaque_piece_percent": 48, "daylight_through_a_10_nm_film_percent": 25, "width_of_hyperbolic_range_eV": 0.0, "absorption_of_a_small_sphere_in_water_um2_per_um3": {"400 to 700 nm": 13, "700 to 1350 nm": 5.8}, "mean_interband_ε2_from_800_to_2500_nm": 22}, "structure": {"cell": {"a": 6.493, "c": 5.429}, "sites": [["Hf", "2a", 0, 0, 0], ["Ti", "4d", 0, 0.5, 0.25], ["Ga", "8h", 0.3045, 0.3045, 0]], "relaxed_in": "r²SCAN", "starting_structure": "a calculated one from the Alexandria database"}, "ground_state": {"method": "r²SCAN", "program": "dft", "energy_above_hull_meV_per_atom": 8, "magnetic_order": "none"}, "notes_on_the_results": {"notes": ["The free electrons' plasma energy is 3.98 eV (3.3 across c and 5.0 along c). The plasmon is given for light polarised along c, where the crystal conducts best. That polarisation's ε₁ first rises through zero at 1.05 eV, but with an ε₂ of 17 that is too damped to count as a plasmon. The lowest zero that is sharp, or has little loss, is the plasmon at 16.46 eV.", "Up to 8 eV, the mean ε₂ of the transitions between bands has a local peak of 16 at 5.7 eV. For light polarised along c, the ε₂ of the transitions between bands is already over 1 at 0.3 eV, the lowest energy that is looked at, so no onset is given. A clear window, in which it stays under 1 just above the plasmon, is looked for only where the plasmon lies under 5 eV.", "At 633 nm, depending on the polarisation, it reflects 53% across c and 45% along c, a contrast of 7 points by the unrounded values.", "Between 0.5 and 5 eV, a small sphere of it in water absorbs with its most prominent peak at 2.18 eV, where its cross-section for each volume is 12 μm² per μm³ and ε is 3.0 + 15i for the polarisation that absorbs most. By 5 eV that cross-section has risen further, to 37. The sphere's plasmon needs ε₁ near −3.5 and a small ε₂.", "From 4.42 eV to 5.02 eV, ε₁ is negative for one polarisation and positive for another, and that is the widest of several such stretches. But to count as hyperbolic it has to be larger in size than ε₂ in both, and no such range is 0.05 eV wide. Within that stretch it comes nearest at 4.73 eV, where ε is 3.2 + 15i across c and −2.9 + 13i along c."]}, "run_times": {"this_property": ["r²SCAN single point with independent-particle optics (7 atoms, 8×8×8 k-mesh, 102 bands, k·p interpolation between the k-points): 53 s on 4 vCPUs (AMD EPYC)."]}}